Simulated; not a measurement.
{"title": "Selective deposition: H₂ [hydrogen] on what Ru(chd)(CO)₃ [tricarbonyl(1,3-cyclohexadiene)ruthenium] leaves on TiN(111), with a full layer of O in the places of the next N, and H on one O in three", "notation": "A star marks what is bound to the surface. ·H marks a molecule or ligand that has taken up a hydrogen. chd is 1,3-cyclohexadiene and CO is carbonyl. Where an atom is called the face's, it may be the fragment's.", "series": [{"series": "Selective deposition: H₂ [hydrogen] on what Ru(chd)(CO)₃ [tricarbonyl(1,3-cyclohexadiene)ruthenium] leaves on each surface", "what_changes": "the surface"}, {"series": "Selective deposition: H₂ [hydrogen] on what each precursor leaves on TiN(111), with a full layer of O in the places of the next N, and H on one O in three", "what_changes": "the precursor"}, {"series": "Selective deposition: each co-reactant on what Ru(chd)(CO)₃ [tricarbonyl(1,3-cyclohexadiene)ruthenium] leaves on TiN(111), with a full layer of O in the places of the next N, and H on one O in three", "what_changes": "the co-reactant"}], "method": {"slab": "The slab was cut from the bulk crystal, with 7 atomic layers, of which 4 are Ti. The lowest 3 are held at the bulk's places. A held layer of O covers its back. It carries the product of the fastest first reaction that was found, Ru(chd)(CO)₃ → Ru(chd)(CO)₂* + CO. For this record DFT relaxed all but the 48 held atoms of the slab's 131 (RuTi₄₈C₈H₁₂N₃₆O₂₆), in a periodic cell of 10.35 by 10.35 Å at 120° (0.93 nm²) that is 30 Å high.", "dft": "Plane-wave PAW DFT, with a cutoff of 540 eV (around which the plane waves fade out), a 3×3 mesh of k-points shifted from Γ by 0.5 and 0.5 of a step, Gaussian smearing of 0.2 eV and a dipole correction. Each gas is one molecule in a box, at the same cutoff. Structures were converged on r²SCAN+rVV10's own forces, to 0.03 eV/Å unless a doubt says otherwise, by our optimiser, in which a learned potential only chooses the next point. Each energy is then a single point with a search for lower electronic states, magnetic ones included. The values in optB88-vdW, rev-vdW-DF2 and RPBE are such single points on r²SCAN+rVV10's structures, and not those methods' own minima or saddles. RPBE has no dispersion term, so can put a state that dispersion binds, as it does a large adsorbed molecule, far too high.", "search_for_poses": "The bound state is the lowest unreacted one that the searches for reactions met, so only places near the reacting sites were tried.", "search_for_reactions": "The sorts of reaction were chosen by rule, from the molecule's groups and the face's sites. Each was searched with the potential PET-MAD (PET-MAD-S 1.6, learned from r²SCAN without spin), with D3(BJ) added, from many docked starts at a few sites of each kind, by climbing from half-made bonds and by driving them. DFT followed the likeliest paths of the likeliest sorts, going by their tops and by how firmly their products are held. A product is its own path's, and a lower one may lie at another site. A saddle has a negative curvature in DFT, and was followed down on both sides. No barrier was searched for between the gas, the bound state and a path's own start. A lower path, or another reaction altogether, may exist.", "warnings": "The optimiser's points go through the program's interface for dynamics, which can warn of a trajectory's energy whenever the search jumps to an unrelated structure. A real change of electronic state at a given structure shows against its single point, and is then listed as a doubt.", "states": "All of these are r²SCAN+rVV10's, unless a key names another method. An atom's number is its place in the cell, and a bonded neighbour is any atom within about 1.3 times the sum of the covalent radii, which at a saddle can be a mere contact. Energies count from the surface before the step, with any arriving gas far away. An imaginary wavenumber is from DFT's curvature along a direction that the optimiser's model gave, so its size is a lower limit. Where a molecule has no bound empty level, its LUMO is a state of its box. The dipole is the whole cell's, and is positive where its positive end is on top. Lists of vibrations hold the other atoms still, and so can give a smaller imaginary one. Positions are those of the molecule and the atoms that hold it, with the vacuum along +z."}, "known_errors": ["This method's transition states missed our check against measurements: r²SCAN+rVV10 put 18 of 19, mostly of small molecules on silicon and metals, lower against the gas than experiments do, and was off by 0.38 eV on average (76% of their mean size, or 3.7 decades in a rate at 250 °C), and rev-vdW-DF2 by 0.30 eV (59%). A second check judged r²SCAN+rVV10's mean errors by pass marks that we fixed beforehand. Its measurements are mostly of small molecules, and its desorptions mostly of weakly bound ones, near 200 K. The 55 free-energy barriers to desorption from metals were 22% off, mostly too high, which passes, but is no better than guessing one value for all (rev-vdW-DF2 was 30% off, mostly too low, and misses). Without Au and Ag r²SCAN+rVV10's error is 32%, which would miss. The 31 on bare oxides and graphite were 18% off, which passes (rev-vdW-DF2 was 29% off, and misses). The 20 prefactors of desorption were 1.5 decades off, mostly too high, which only just passes, but is no better than guessing one value for all. The 16 free-energy barriers to a first reaction on metals were 26% off, mostly too low, which misses (rev-vdW-DF2 was 26% off, mostly too low, and misses). The 14 free-energy barriers to a layer's decomposition on metals were 51% off, mostly too high, which misses, and is no better than guessing one value for all (rev-vdW-DF2 was 50% off, and misses). The worst was four times too high, in a perfect layer that left its fragments no free site, and 3 more layers gave no value. The 10 chances that a precursor reacts at a collision were 4.2 decades off, too high in 8, which misses, and is no better than guessing one value for all (rev-vdW-DF2 was 4.0 decades off, too high in 8, and misses). About half of those references are our estimates from the dose that saturates a face, whereas the calculation is for its best site. The 12 chances that H₂ or CH₄ reacts at a collision with a metal were 1.6 decades off, too high in 12, which passes (rev-vdW-DF2 was 1.0 decades off, too high in 10, and passes). The 43 full layers' densities were 27% off, which misses. On metals the outcome was right for 42 of 43 molecules that react on heating, and 18 of 27 that leave whole, which misses. Another 5 of its slowest cases hadn't ended. No rate was checked for a precursor of Mo, Ru or Hf, on a native oxide, or for any precursor on a layer.", "In r²SCAN+rVV10, 39 bound states moved by 0.02 eV on average (1% of the binding), and by 0.2 eV at most. The tops of 34 fastest reactions moved by 0.11 eV (11% of the barrier): four were lower by 0.1 to 0.5 eV, and three were higher, the worst by 0.8 and 1.2 eV. Once a slower reaction's top fell by 0.5 eV, which made it the fastest. Both searches share their potentials and their rules for sites, so they can miss the same path.", "Outside the rates, energies are electronic ones, extrapolated to no smearing, with no zero-point, thermal or entropy terms and no spin–orbit coupling. They hold for this slab and coverage, and the slab's size wasn't varied for this case.", "The face is one ideal slab, without steps, defects or impurities other than any that its description names, and it carries one such molecule in each cell.", "These are calculated steps on ideal slabs, and no forecast of whether or where a film grows, even where the methods agree. A rule that we built on such steps called 22 of 50 published cases of selective deposition rightly (44%), where always saying “no selectivity” gets 25.", "Our oxidised TiN ends in a closed, ordered layer, in which each O is bonded to three Ti, with no terminal OH or open Ti. In r²SCAN+rVV10 at 250 °C, eight inhibitors reacted 3 to 26 decades more slowly on it than on our amorphous TiO₂, so a real, disordered oxide on TiN may be far more reactive."], "doubts": ["The full, ordered layer is an idealised ending."], "binding": {"value": {"quantity": "adsorption energy, which is negative where it binds. With its sign turned it's the barrier to desorption, if none lies in the way of adsorption", "eV": {"r²SCAN+rVV10": -0.11, "optB88-vdW": -0.15, "rev-vdW-DF2": -0.12, "RPBE": 0.0}, "agreement": "The slab's 3 methods with dispersion agree on the sign, and span 0.04 eV, or 36% of r²SCAN+rVV10's value."}, "held_by": "no bond or hydrogen bond, going by distances", "shortest_distances_Å": {"its H to the face's H": 2.04}, "states": {"the surface alone": {"bonded_neighbours_Å": {"H86": "O85 0.96"}, "bader_charges_e": {"H86": 0.62}, "work_function_eV": 4.01, "dipole_e_Å": 0.98}, "the free molecule": {"bonded_neighbours_Å": {"H132": "H133 0.74", "H133": "H132 0.74"}, "bader_charges_e": {"H132": 0.0, "H133": 0.0}, "homo_lumo_gap_eV": {"r²SCAN+rVV10": 10.91}}, "the bound molecule": {"bonded_neighbours_Å": {"H86": "O85 0.97", "H132": "H133 0.75", "H133": "H132 0.75"}, "bader_charges_e": {"H86": 0.62, "H132": 0.01, "H133": 0.01, "sum over the atoms from the gas": 0.01}, "work_function_eV": 3.97, "dipole_e_Å": 1.01}}, "vibrations": {"method": "r²SCAN+rVV10, harmonic, with imaginary wavenumbers written as negative", "moving_atoms": "H2", "zero_point_energy_less_the_reactants_eV": 0.07, "wavenumbers_per_cm": [4352, 506, 234, 206, 161, 45]}, "positions_Å": "O85 7.76 7.46 15.37; H86 7.80 7.42 16.34; H132 8.58 6.71 18.09; H133 8.04 6.21 17.97"}, "reactions": [{"sort": "displacement of the whole fragment from the face", "equation": "Ru(chd)(CO)₂* + H₂ → Ru(chd)(CO)₂(H₂), which leaves the face", "reacting_bonds": {"where_the_path's_search_began": "at the grafted Ru", "bonds_to_form": ["Ru113–H133"], "bonds_to_break": ["Ru113–O95"], "pairs_that_the_search_drew_together": ["Ru113–H132"], "bonds_free_to_break_or_stay": ["H132–H133"]}, "outcome": "One saddle was found on the path.", "values": [{"quantity": "barrier, from the bound molecule to the highest saddle", "eV": {"r²SCAN+rVV10": 0.57, "optB88-vdW": 0.53, "rev-vdW-DF2": 0.52, "RPBE": 0.19}, "agreement": "The slab's 3 methods with dispersion span 0.05 eV, or 9% of r²SCAN+rVV10's value."}, {"quantity": "energy of the highest saddle, from the reactants apart", "eV": {"r²SCAN+rVV10": 0.45, "optB88-vdW": 0.38, "rev-vdW-DF2": 0.39, "RPBE": 0.19}, "agreement": "The slab's 3 methods with dispersion agree on the sign, and span 0.07 eV, or 16% of r²SCAN+rVV10's value. RPBE, without dispersion, has the same sign as r²SCAN+rVV10."}, {"quantity": "reaction energy with all the products on the surface, from the reactants apart", "eV": {"r²SCAN+rVV10": -0.15, "optB88-vdW": -0.1, "rev-vdW-DF2": -0.18, "RPBE": -0.45}, "agreement": "The slab's 3 methods with dispersion agree on the sign, and span 0.08 eV, or 53% of r²SCAN+rVV10's value. RPBE, without dispersion, has the same sign as r²SCAN+rVV10."}, {"quantity": "reaction energy with the by-product in the gas, from the reactants apart", "eV": {"r²SCAN+rVV10": 0.65, "optB88-vdW": 0.79, "rev-vdW-DF2": 0.51, "RPBE": -0.67}, "agreement": "The slab's 3 methods with dispersion agree on the sign, and span 0.28 eV, or 43% of r²SCAN+rVV10's value. RPBE, without dispersion, has the opposite sign to r²SCAN+rVV10."}, {"quantity": "desorption energy of the by-product, which includes the surface's relaxation afterwards, with no barrier searched for", "eV": {"r²SCAN+rVV10": 0.8, "optB88-vdW": 0.89, "rev-vdW-DF2": 0.68, "RPBE": -0.22}, "agreement": "The slab's 3 methods with dispersion agree on the sign, and span 0.21 eV, or 26% of r²SCAN+rVV10's value. RPBE, without dispersion, has the opposite sign to r²SCAN+rVV10."}], "states": [{"state": "the path's start", "is": "a minimum", "energy_eV": -0.1, "lengths_Å": {"Ru113–H133": 5.12, "Ru113–O95": 2.36, "Ru113–H132": 4.81, "H132–H133": 0.75}, "bonded_neighbours_Å": {"O95": "Ti83 2.00, Ti75 2.01, Ti80 2.02, Ru113 2.36", "Ru113": "C130 1.87, C128 1.88, C119 2.12, C118 2.18, C117 2.24, C116 2.28, O95 2.36", "H132": "H133 0.75", "H133": "H132 0.75"}, "bader_charges_e": {"O95": -1.26, "Ru113": 0.83, "H132": -0.03, "H133": 0.03, "sum over the atoms from the gas": 0.0}, "work_function_eV": 4.01, "dipole_e_Å": 0.98}, {"state": "the saddle", "is": "a saddle", "energy_eV": 0.45, "lengths_Å": {"Ru113–H133": 2.72, "Ru113–O95": 3.57, "Ru113–H132": 2.42, "H132–H133": 0.76}, "angles_deg": {"O95–Ru113–H133": 46, "H132–H133–Ru113": 59}, "imaginary_wavenumber_per_cm": 139, "bonded_neighbours_Å": {"O95": "Ti80 1.97, Ti83 1.98, Ti75 1.98", "Ru113": "C130 1.86, C128 1.87, C119 2.11, C118 2.18, C117 2.25, C116 2.31", "H132": "H133 0.76", "H133": "H132 0.76"}, "bader_charges_e": {"O95": -1.24, "Ru113": 0.74, "H132": -0.05, "H133": 0.05}, "work_function_eV": 3.14, "dipole_e_Å": 1.43}, {"state": "the path's end", "is": "a minimum", "energy_eV": -0.15, "lengths_Å": {"Ru113–H133": 1.79, "Ru113–O95": 4.18, "Ru113–H132": 1.77, "H132–H133": 0.86}, "bonded_neighbours_Å": {"O95": "Ti80 1.97, Ti75 1.98, Ti83 1.98", "Ru113": "H132 1.77, H133 1.79, C130 1.89, C128 1.91, C119 2.17, C118 2.18, C117 2.21, C116 2.27", "H132": "H133 0.86, Ru113 1.77", "H133": "H132 0.86, Ru113 1.79"}, "bader_charges_e": {"O95": -1.24, "Ru113": 0.74, "H132": -0.03, "H133": 0.01}, "work_function_eV": 3.42, "dipole_e_Å": 1.29}, {"state": "the surface after the step", "is": "a minimum", "bonded_neighbours_Å": {"O95": "Ti80 1.97, Ti83 1.97, Ti75 1.97"}, "bader_charges_e": {"O95": -1.23}, "work_function_eV": 3.53, "dipole_e_Å": 1.23}, {"state": "the leaving gas", "is": "a molecule of RuC₈H₁₀O₂", "lengths_Å": {"Ru113–H133": 1.78, "Ru113–H132": 1.77, "H132–H133": 0.86}, "bonded_neighbours_Å": {"Ru113": "H132 1.77, H133 1.78, C130 1.89, C128 1.90, C119 2.16, C118 2.18, C117 2.20, C116 2.24", "H132": "H133 0.86, Ru113 1.77", "H133": "H132 0.86, Ru113 1.78"}, "bader_charges_e": {"Ru113": 0.76, "H132": -0.02, "H133": -0.01}, "homo_lumo_gap_eV": {"r²SCAN+rVV10": 4.23}}], "vibrations_at_its_top": {"method": "r²SCAN+rVV10, harmonic, with imaginary wavenumbers written as negative", "moving_atoms": "C8H10O3Ru", "zero_point_energy_less_the_reactants_eV": 0.08, "wavenumbers_per_cm": [4162, 3185, 3147, 3130, 3120, 3068, 3050, 3002, 2986, 2012, 1952, 1503, 1481, 1471, 1441, 1413, 1352, 1335, 1273, 1260, 1205, 1160, 1121, 1086, 1040, 1036, 1011, 986, 932, 885, 868, 842, 818, 813, 620, 613, 584, 554, 550, 543, 521, 507, 498, 481, 466, 440, 426, 415, 407, 372, 334, 308, 261, 242, 165, 135, 109, 106, 94, 68, 52, 42, 35, 22, 12, -178]}, "positions_Å": {"the saddle": "Ti75 8.54 2.98 14.25; Ti80 6.07 1.43 14.24; Ti83 8.66 0.06 14.24; O95 7.75 1.48 15.27; Ru113 7.25 -0.17 18.40; C114 6.75 -2.14 20.57; C115 7.33 -3.01 19.44; C116 8.27 -2.23 18.55; C117 9.10 -1.22 19.11; C118 8.57 -0.40 20.12; C119 7.18 -0.69 20.44; H120 7.07 -2.51 21.55; H121 5.66 -2.18 20.56; H122 7.89 -3.86 19.87; H123 6.54 -3.44 18.83; H124 8.67 -2.76 17.69; H125 10.04 -0.97 18.64; H126 9.12 0.42 20.55; H127 6.68 0.00 21.10; C128 5.60 -0.87 17.86; O129 4.55 -1.35 17.82; C130 6.48 1.53 18.48; O131 5.97 2.57 18.38; H132 9.09 1.27 17.76; H133 9.40 0.94 17.16", "the surface after the step": "Ti75 8.54 2.98 14.25; Ti80 6.08 1.42 14.25; Ti83 8.66 0.07 14.25; O95 7.76 1.49 15.27"}}, {"sort": "transfer of its hydrogen to the fragment's chd", "equation": "Ru(chd)(CO)₂* + H₂ → RuH(CO)₂(chd·H)*, and then RuC₈H₁₀O₂ leaves to the gas", "outcome": "DFT joined no sound path from the reactants to the product. A proposed top converged to a saddle, which wasn't followed down, and is given as an approximate top. The products, and any doubts or notes on a saddle, are those of another path, which began past a higher top. The by-product was then taken away and the rest relaxed by DFT, with no saddle for its leaving searched for.", "doubts": ["Some of these results are doubtful; see the notes after them."], "values": [{"quantity": "barrier, from the bound molecule to the approximate top", "eV": {"r²SCAN+rVV10": 0.59, "optB88-vdW": 0.54, "rev-vdW-DF2": 0.52, "RPBE": 0.11}, "agreement": "The slab's 3 methods with dispersion span 0.07 eV, or 12% of r²SCAN+rVV10's value."}, {"quantity": "energy of the approximate top, from the reactants apart", "eV": {"r²SCAN+rVV10": 0.47, "optB88-vdW": 0.39, "rev-vdW-DF2": 0.4, "RPBE": 0.11}, "agreement": "The slab's 3 methods with dispersion agree on the sign, and span 0.08 eV, or 17% of r²SCAN+rVV10's value. RPBE, without dispersion, has the same sign as r²SCAN+rVV10."}, {"quantity": "reaction energy with all the products on the surface, from the reactants apart", "eV": {"r²SCAN+rVV10": -0.49, "optB88-vdW": -0.35, "rev-vdW-DF2": -0.41, "RPBE": -0.6}, "agreement": "The slab's 3 methods with dispersion agree on the sign, and span 0.14 eV, or 29% of r²SCAN+rVV10's value. RPBE, without dispersion, has the same sign as r²SCAN+rVV10."}, {"quantity": "reaction energy with the by-product in the gas, from the reactants apart", "eV": {"r²SCAN+rVV10": 0.5, "optB88-vdW": 0.69, "rev-vdW-DF2": 0.42, "RPBE": -0.78}, "agreement": "The slab's 3 methods with dispersion agree on the sign, and span 0.27 eV, or 54% of r²SCAN+rVV10's value. RPBE, without dispersion, has the opposite sign to r²SCAN+rVV10."}, {"quantity": "desorption energy of the by-product, which includes the surface's relaxation afterwards, with no barrier searched for", "eV": {"r²SCAN+rVV10": 0.98, "optB88-vdW": 1.05, "rev-vdW-DF2": 0.83, "RPBE": -0.18}, "agreement": "The slab's 3 methods with dispersion agree on the sign, and span 0.22 eV, or 22% of r²SCAN+rVV10's value. RPBE, without dispersion, has the opposite sign to r²SCAN+rVV10."}], "states": [{"state": "the approximate top", "lengths_Å": {"Ru113–H132": 2.71, "Ru113–H133": 2.73, "O95–Ru113": 3.58}, "bonded_neighbours_Å": {"O95": "Ti80 1.97, Ti83 1.98, Ti75 1.99", "Ru113": "C130 1.86, C128 1.88, C119 2.10, C118 2.17, C117 2.24, C116 2.31", "H132": "H133 0.75", "H133": "H132 0.75"}, "bader_charges_e": {"O95": -1.25, "Ru113": 0.75, "H132": -0.04, "H133": 0.04}, "work_function_eV": 3.37, "dipole_e_Å": 1.31}, {"state": "the path's end", "is": "a minimum", "energy_eV": -0.49, "lengths_Å": {"H133–C119": 1.16, "Ru113–H132": 1.61, "H132–H133": 2.36, "Ru113–C119": 2.43}, "bonded_neighbours_Å": {"Ru113": "H132 1.61, H133 1.94, C128 1.83, C130 1.90, C118 2.21, C116 2.23, C117 2.23, C119 2.43", "C119": "H127 1.09, H133 1.16, C118 1.50, C114 1.53, Ru113 2.43", "H132": "Ru113 1.61", "H133": "C119 1.16, Ru113 1.94"}, "bader_charges_e": {"Ru113": 0.74, "C119": -0.02, "H132": -0.16, "H133": -0.04, "sum over the atoms from the gas": -0.2}, "work_function_eV": 3.1, "dipole_e_Å": 1.45, "other_bonds_since_the_reactants": "Ru113–H133 formed, and O95–Ru113 parted"}, {"state": "the product without its by-product", "work_function_eV": 3.53, "dipole_e_Å": 1.23}], "notes_on_the_results": {"doubts": ["Its saddle is DFT's version of a proposed path's top, and wasn't joined to the reactants and the product, so a higher one may lie on the way.", "Its by-product was taken away and the rest relaxed. A short scan of any bond that held it met nothing harder than the reaction itself, but no saddle was searched for, so the rate is an upper limit."]}}, {"sort": "scission of its H–H bond across the fragment's bond to the face", "equation": "Ru(chd)(CO)₂* + H₂ → RuH(chd)(CO)₂* + H*, with that H on an atom that held the fragment", "reacting_bonds": {"where_the_path's_search_began": "with its hydrogen going to an O atom bonded to one Ru and three Ti", "bonds_to_form": ["H133–O95", "Ru113–H132"], "bonds_to_break": ["H132–H133"], "bonds_free_to_break_or_stay": ["Ru113–O95"]}, "outcome": "Two saddles were found on the path.", "values": [{"quantity": "barrier, from the bound molecule to the highest saddle", "eV": {"r²SCAN+rVV10": 0.57, "optB88-vdW": 0.56, "rev-vdW-DF2": 0.52, "RPBE": 0.19}, "agreement": "The slab's 3 methods with dispersion span 0.05 eV, or 9% of r²SCAN+rVV10's value."}, {"quantity": "energy of the highest saddle, from the reactants apart", "eV": {"r²SCAN+rVV10": 0.46, "optB88-vdW": 0.41, "rev-vdW-DF2": 0.4, "RPBE": 0.19}, "agreement": "The slab's 3 methods with dispersion agree on the sign, and span 0.06 eV, or 13% of r²SCAN+rVV10's value. RPBE, without dispersion, has the same sign as r²SCAN+rVV10."}, {"quantity": "largest rise to a saddle on the path itself, between the two states that give it in r²SCAN+rVV10", "definition": "The energy of saddle 1 less that of the adsorbed complex. It's the path's largest rise from a minimum to a later saddle. The path itself starts 0.10 eV above the latter, and no barrier between those two was calculated.", "eV": {"r²SCAN+rVV10": 0.67, "optB88-vdW": 0.52, "rev-vdW-DF2": 0.62, "RPBE": 0.69}, "agreement": "The slab's 3 methods with dispersion span 0.15 eV, or 22% of r²SCAN+rVV10's value."}, {"quantity": "reaction energy with all the products on the surface, from the reactants apart", "eV": {"optB88-vdW": 0.41, "rev-vdW-DF2": 0.3, "RPBE": 0.19}}], "states": [{"state": "saddle 1", "is": "a saddle", "energy_eV": 0.46, "lengths_Å": {"H133–O95": 2.14, "Ru113–H132": 2.5, "H132–H133": 0.76, "Ru113–O95": 3.53}, "angles_deg": {"H132–H133–O95": 163, "Ru113–O95–H133": 47, "H133–H132–Ru113": 88, "O95–Ru113–H132": 54}, "imaginary_wavenumber_per_cm": 183, "bonded_neighbours_Å": {"O95": "Ti80 1.97, Ti83 1.98, Ti75 1.99", "Ru113": "C130 1.86, C128 1.87, C119 2.10, C118 2.18, C117 2.25, C116 2.31", "H132": "H133 0.76", "H133": "H132 0.76"}, "bader_charges_e": {"O95": -1.25, "Ru113": 0.75, "H132": -0.05, "H133": 0.05, "sum over the atoms from the gas": 0.0}, "work_function_eV": 3.18, "dipole_e_Å": 1.41}, {"state": "the path's end", "is": "a minimum", "lengths_Å": {"H133–O95": 1.05, "Ru113–H132": 1.68, "H132–H133": 1.28, "Ru113–O95": 3.59}, "bonded_neighbours_Å": {"O95": "H133 1.05, Ti80 2.07, Ti75 2.08, Ti83 2.09", "Ru113": "H132 1.68, C130 1.86, C128 1.87, C118 2.20, C119 2.20, C117 2.21, C116 2.24", "H132": "Ru113 1.68", "H133": "O95 1.05"}, "bader_charges_e": {"O95": -1.32, "Ru113": 0.72, "H132": -0.34, "H133": 0.57, "sum over the atoms from the gas": 0.23}, "work_function_eV": 4.53, "dipole_e_Å": 0.71}], "notes_on_the_results": {"doubts": ["At its path's end the fragment's metal has lost its last bond to the face, which the equation doesn't show."]}}, {"sort": "displacement of the fragment's CO", "equation": "Ru(chd)(CO)₂* + H₂ → Ru(chd)(CO)(H₂)* + CO", "reacting_bonds": {"where_the_path's_search_began": "at the grafted Ru", "bonds_to_form": ["Ru113–H133"], "bonds_to_break": ["Ru113–C128"], "pairs_that_the_search_drew_together": ["Ru113–H132"], "bonds_free_to_break_or_stay": ["H132–H133"]}, "outcome": "One saddle was found on the path.", "doubts": ["Some of these results are doubtful; see the notes after them."], "values": [{"quantity": "barrier, from the bound molecule to the highest saddle", "eV": {"r²SCAN+rVV10": 1.77, "optB88-vdW": 1.61, "rev-vdW-DF2": 1.69, "RPBE": 1.7}, "agreement": "The slab's 3 methods with dispersion span 0.16 eV, or 9% of r²SCAN+rVV10's value."}, {"quantity": "energy of the highest saddle, from the reactants apart", "eV": {"r²SCAN+rVV10": 1.66, "optB88-vdW": 1.46, "rev-vdW-DF2": 1.57, "RPBE": 1.7}, "agreement": "The slab's 3 methods with dispersion agree on the sign, and span 0.20 eV, or 12% of r²SCAN+rVV10's value. RPBE, without dispersion, has the same sign as r²SCAN+rVV10."}, {"quantity": "largest rise to a saddle on the path itself, between the two states that give it in r²SCAN+rVV10", "definition": "The energy of the saddle less that of the adsorbed complex. The path itself starts 0.05 eV above the latter, and no barrier between those two was calculated.", "eV": {"r²SCAN+rVV10": 1.83, "optB88-vdW": 1.55, "rev-vdW-DF2": 1.73, "RPBE": 2.06}, "agreement": "The slab's 3 methods with dispersion span 0.28 eV, or 15% of r²SCAN+rVV10's value."}, {"quantity": "reaction energy with all the products on the surface, from the reactants apart", "eV": {"r²SCAN+rVV10": 1.23, "optB88-vdW": 1.21, "rev-vdW-DF2": 1.25, "RPBE": 1.42}, "agreement": "The slab's 3 methods with dispersion agree on the sign, and span 0.04 eV, or 3% of r²SCAN+rVV10's value. RPBE, without dispersion, has the same sign as r²SCAN+rVV10."}, {"quantity": "reaction energy with the by-product in the gas, from the reactants apart", "eV": {"r²SCAN+rVV10": 1.5, "optB88-vdW": 1.53, "rev-vdW-DF2": 1.49, "RPBE": 1.29}, "agreement": "The slab's 3 methods with dispersion agree on the sign, and span 0.04 eV, or 3% of r²SCAN+rVV10's value. RPBE, without dispersion, has the same sign as r²SCAN+rVV10."}, {"quantity": "desorption energy of the by-product, which includes the surface's relaxation afterwards, with no barrier searched for", "eV": {"r²SCAN+rVV10": 0.27, "optB88-vdW": 0.31, "rev-vdW-DF2": 0.24, "RPBE": -0.13}, "agreement": "The slab's 3 methods with dispersion agree on the sign, and span 0.07 eV, or 26% of r²SCAN+rVV10's value. RPBE, without dispersion, has the opposite sign to r²SCAN+rVV10."}], "notes": ["Where two minima follow each other on the path, the saddle between them wasn't located. They can differ in conformation or in bonding."], "states": [{"state": "the saddle", "is": "a saddle", "energy_eV": 1.66, "lengths_Å": {"Ru113–H133": 3.99, "Ru113–C128": 3.59, "Ru113–H132": 4.5, "H132–H133": 0.75}, "angles_deg": {"C128–Ru113–H133": 60, "H132–H133–Ru113": 129}, "imaginary_wavenumber_per_cm": 27, "bonded_neighbours_Å": {"Ru113": "C130 1.83, C118 2.10, C119 2.14, C117 2.19, C116 2.40, O95 2.17", "C128": "O129 1.13", "H132": "H133 0.75", "H133": "H132 0.75"}, "bader_charges_e": {"Ru113": 0.63, "C128": 1.19, "H132": 0.01, "H133": 0.0}, "work_function_eV": 4.01, "dipole_e_Å": 0.98}, {"state": "the path's end", "is": "a minimum", "energy_eV": 1.23, "lengths_Å": {"Ru113–H133": 1.76, "Ru113–C128": 4.34, "Ru113–H132": 1.77, "H132–H133": 0.86}, "bonded_neighbours_Å": {"Ru113": "H133 1.76, H132 1.77, C130 1.87, C119 2.13, C118 2.13, C117 2.18, C116 2.27, O95 2.33", "C128": "O129 1.13", "H132": "H133 0.86, Ru113 1.77", "H133": "H132 0.86, Ru113 1.76"}, "bader_charges_e": {"Ru113": 0.7, "C128": 1.21, "H132": -0.02, "H133": -0.03}, "work_function_eV": 3.92, "dipole_e_Å": 1.03}, {"state": "the surface after the step", "is": "a minimum", "lengths_Å": {"Ru113–H133": 1.76, "Ru113–H132": 1.78, "H132–H133": 0.86}, "bonded_neighbours_Å": {"Ru113": "H133 1.76, H132 1.78, C130 1.87, C119 2.13, C118 2.13, C117 2.19, C116 2.28, O95 2.32", "H132": "H133 0.86, Ru113 1.78", "H133": "H132 0.86, Ru113 1.76"}, "bader_charges_e": {"Ru113": 0.71, "H132": -0.02, "H133": -0.02}, "work_function_eV": 3.88, "dipole_e_Å": 1.05}], "notes_on_the_results": {"doubts": ["At the saddle none of the step's own bonds is clearly forming or breaking: each is either well beyond a bond's length or little changed by the unstable mode, in which O129 moves most. So it's either a very loose saddle or that of another motion on the way, such as a group's turning. Values that rest on it are this path's, and a better path may lie lower."]}}], "rates": {"about": "Rates are by transition-state theory, from each named method's energies on r²SCAN+rVV10's structures, with a value for each temperature. The spread is the range of the methods' logarithms. rev-vdW-DF2 and optB88-vdW are close kin, so their agreement shows little. Gases are ideal, with their translation, rigid rotation, symmetry number and spin. Calculated vibrations are r²SCAN+rVV10's harmonic ones, of the whole molecule and of the surface's light atoms that it engages. A small imaginary one counts as real, and any under 50 cm⁻¹ is raised to that. Estimated vibrations come from a rule of ours, which turns a gas's rigid motions into soft vibrations and is fitted to calculated ones, so their prefactors are only typical ones. On 919 calculated states, most of them outside that fit, it misses the free energy's thermal part by 12% on average (about 13-fold in a rate at 280 °C), and by far more with bulky ligands, so it's shifted to match a like calculated state where there is one. Where H₂ meets a precursor's fragment, the estimate for a top or an added product is instead the median of the like calculated ones, which misses those by 7% on average. Every site is taken to cover 0.2 nm², to match the calculated one, to ignore its neighbours and to trap each molecule that strikes it while it's empty. Desorption follows from that by detailed balance. “At once” marks a constant over kT/h, about 10¹³ s⁻¹, where this theory fails and no spread is given. A reaction's rate is how fast an unreacted site is converted for good, if that were its only reaction. A product can fall back until its by-product leaves, or until a further step uses it up, which is assumed to take a second. Only the time that a site spends unreacted is counted, so a rate can exceed that step's. The rate includes the wait for a molecule, so it can't exceed the collisions, and methods that all reach that limit may still differ on the barrier. Tunnelling, other conformers and a weakly bound molecule's free gliding are left out, so the spread isn't the whole error. These are single steps on an ideal face, and not rates of growth.", "celsius": [150, 250, 350, 450], "gas_pressure_Pa": 10, "log10_collisions_with_a_site_per_second": [5.3, 5.2, 5.2, 5.1], "the_whole_molecule": {"vibrations": "calculated", "entropy_of_adsorption_J_per_mol_K_at_250_C_and_1_bar": -75, "desorption": {"log10_prefactor_per_second_at_250_C": 12.9, "arrhenius_activation_energy_eV_at_250_C": {"r²SCAN+rVV10": 0.02, "rev-vdW-DF2": 0.03, "optB88-vdW": 0.05}, "log10_rate_constant_per_second": {"r²SCAN+rVV10": [12.7, 12.8, 12.8, 12.8], "rev-vdW-DF2": [12.6, 12.7, 12.7, 12.7], "optB88-vdW": [12.3, 12.4, 12.5, 12.5], "spread": [0.4, 0.4, 0.3, 0.3]}}, "log10_share_of_sites_taken_if_it_did_not_react": {"r²SCAN+rVV10": [-7.5, -7.6, -7.6, -7.6], "rev-vdW-DF2": [-7.3, -7.4, -7.5, -7.6], "optB88-vdW": [-7.0, -7.2, -7.3, -7.4], "spread": [0.5, 0.4, 0.3, 0.2]}}, "reactions": [{"equation": "Ru(chd)(CO)₂* + H₂ → Ru(chd)(CO)₂(H₂), which leaves the face", "vibrations": "calculated", "over_its_transition_state_from_the_bound_molecule": {"log10_prefactor_per_second_at_250_C": 11.8, "arrhenius_activation_energy_eV_at_250_C": {"r²SCAN+rVV10": 0.56, "rev-vdW-DF2": 0.51, "optB88-vdW": 0.53}, "log10_rate_constant_per_second": {"r²SCAN+rVV10": [5.1, 6.3, 7.2, 7.8], "rev-vdW-DF2": [5.7, 6.8, 7.6, 8.2], "optB88-vdW": [5.5, 6.7, 7.5, 8.1], "spread": [0.6, 0.5, 0.4, 0.4]}}, "log10_reverse_rate_constant_per_second": {"r²SCAN+rVV10": [6.6, 8.0, 8.9, 9.6], "rev-vdW-DF2": [7.1, 8.3, 9.2, 9.8], "optB88-vdW": [8.1, 9.1, 9.9, 10.4], "spread": [1.5, 1.1, 1.0, 0.8]}, "desorption_of_its_by_product": {"log10_prefactor_per_second_at_250_C": 17.6, "arrhenius_activation_energy_eV_at_250_C": {"r²SCAN+rVV10": 0.68, "rev-vdW-DF2": 0.56, "optB88-vdW": 0.77}, "log10_rate_constant_per_second": {"r²SCAN+rVV10": [9.5, 11.0, 12.1, 12.8], "rev-vdW-DF2": [10.9, 12.2, 13.0, "at once"], "optB88-vdW": [8.4, 10.2, 11.4, 12.2], "spread": [2.5, 2.0, 1.6, null]}}, "log10_chance_that_a_colliding_molecule_reacts_before_it_leaves": {"r²SCAN+rVV10": [-7.7, -6.4, -5.6, -4.9], "rev-vdW-DF2": [-6.9, -5.8, -5.1, -4.5], "optB88-vdW": [-6.9, -5.8, -5.0, -4.4], "spread": [0.8, 0.6, 0.6, 0.5]}, "log10_rate_per_site_per_second_if_it_were_the_only_reaction": {"r²SCAN+rVV10": [-2.4, -1.2, -0.4, 0.2], "rev-vdW-DF2": [-1.7, -0.6, 0.1, 0.6], "optB88-vdW": [-1.7, -0.5, 0.2, 0.7], "spread": [0.7, 0.7, 0.6, 0.5]}}, {"equation": "Ru(chd)(CO)₂* + H₂ → RuH(CO)₂(chd·H)*, and then RuC₈H₁₀O₂ leaves to the gas", "note": "An approximate top stands in for its transition state, so its rate is rough.", "vibrations": "calculated", "over_its_transition_state_from_the_bound_molecule": {"log10_prefactor_per_second_at_250_C": 11.9, "log10_rate_constant_per_second": {"r²SCAN+rVV10": [4.9, 6.3, 7.2, 7.8], "rev-vdW-DF2": [5.7, 6.9, 7.7, 8.3], "optB88-vdW": [5.5, 6.7, 7.6, 8.2], "spread": [0.8, 0.6, 0.5, 0.5]}}, "log10_rate_per_site_per_second_if_it_were_the_only_reaction": {"r²SCAN+rVV10": [-2.5, -1.3, -0.4, 0.2], "rev-vdW-DF2": [-1.6, -0.5, 0.2, 0.7], "optB88-vdW": [-1.8, -0.5, 0.2, 0.8], "spread": [0.9, 0.8, 0.6, 0.6]}}, {"equation": "Ru(chd)(CO)₂* + H₂ → RuH(chd)(CO)₂* + H*, with that H on an atom that held the fragment", "note": "By r²SCAN+rVV10 at 150 °C its product mostly falls back, so its rate rests on the assumed further step, and would be higher if that is quicker.", "vibrations": "calculated and estimated", "over_its_transition_state_from_the_bound_molecule": {"log10_prefactor_per_second_at_250_C": 11.8, "log10_rate_constant_per_second": {"r²SCAN+rVV10": [5.0, 6.3, 7.2, 7.9], "rev-vdW-DF2": [5.7, 6.8, 7.6, 8.2], "optB88-vdW": [5.2, 6.5, 7.3, 7.9], "spread": [0.7, 0.5, 0.4, 0.3]}}, "log10_rate_per_site_per_second_if_it_were_the_only_reaction": {"r²SCAN+rVV10": [-16.2, -15.1, -14.4, -13.9], "rev-vdW-DF2": [-15.8, -14.8, -14.1, -13.7], "optB88-vdW": [-17.2, -16.0, -15.1, -14.5], "spread": [1.4, 1.2, 1.0, 0.8]}}, {"equation": "Ru(chd)(CO)₂* + H₂ → Ru(chd)(CO)(H₂)* + CO", "vibrations": "calculated", "over_its_transition_state_from_the_bound_molecule": {"log10_prefactor_per_second_at_250_C": 14.5, "log10_rate_constant_per_second": {"r²SCAN+rVV10": [-6.5, -2.5, 0.2, 2.2], "rev-vdW-DF2": [-5.5, -1.7, 0.9, 2.8], "optB88-vdW": [-4.5, -0.9, 1.6, 3.3], "spread": [2.0, 1.6, 1.4, 1.1]}}, "log10_rate_per_site_per_second_if_it_were_the_only_reaction": {"r²SCAN+rVV10": [-14.0, -10.1, -7.4, -5.5], "rev-vdW-DF2": [-12.9, -9.2, -6.7, -4.9], "optB88-vdW": [-11.9, -8.5, -6.2, -4.5], "spread": [2.1, 1.6, 1.2, 1.0]}}]}, "notes_on_the_results": {"doubts": ["The fragment is taken as given. By r²SCAN+rVV10 at 250 °C and 10 Pa it forms at 10^-8.3 s⁻¹ for each site."]}, "run_times": ["r²SCAN+rVV10 relaxation, with the learned potential PET-MAD choosing the steps, 18 runs (112 to 133 atoms): 158 to 2,827 s each on 16 vCPUs (AMD EPYC, Intel Xeon).", "r²SCAN+rVV10 single point, with a search for lower electronic states, 34 runs (112 to 133 atoms): 760 to 3,024 s each on 16 vCPUs (AMD EPYC, Intel Xeon).", "r²SCAN+rVV10 relaxation of a molecule in the DFT code, with the learned potential PET-MAD choosing the steps, 4 runs (2 to 21 atoms): 13 to 151 s each on 8 vCPUs (AMD EPYC, Intel Xeon).", "r²SCAN+rVV10 single point of a molecule in the DFT code, with a search for lower electronic states, 4 runs (2 to 21 atoms): 18 to 55 s each on 8 vCPUs (AMD EPYC, Intel Xeon).", "search for the step's paths with the learned potential PET-MAD and D3(BJ), 4 runs (133 atoms): 2,543 to 4,937 s each on 16 vCPUs (AMD EPYC, Intel Xeon).", "r²SCAN+rVV10 search for saddles and their ends in the DFT code, with the learned potential PET-MAD choosing the steps, 4 runs (133 atoms): 2,595 to 12,078 s each on 32 vCPUs (AMD EPYC, Intel Xeon).", "r²SCAN+rVV10 search for saddles and their ends in the DFT code, with the learned potential PET-MAD choosing the steps, 4 runs (133 atoms): 6,975 to 10,819 s each on 16 vCPUs (AMD EPYC, Intel Xeon).", "anneals by molecular dynamics, and relaxations with a learned potential, and not DFT, 4 runs (112 to 133 atoms): 37 to 72 s each on one shared H100.", "rev-vdW-DF2 single point of a molecule in the DFT code, with a search for lower electronic states, 4 runs (2 to 21 atoms): 10 to 61 s each on 8 vCPUs (AMD EPYC, Intel Xeon).", "optB88-vdW single point of a molecule in the DFT code, with a search for lower electronic states, 4 runs (2 to 21 atoms): 10 to 63 s each on 8 vCPUs (AMD EPYC, Intel Xeon).", "RPBE single point of a molecule in the DFT code, with a search for lower electronic states, 4 runs (2 to 21 atoms): 6 to 36 s each on 8 vCPUs (AMD EPYC, Intel Xeon).", "rev-vdW-DF2 single point, with a search for lower electronic states, 4 runs (112 to 133 atoms): 486 to 1,446 s each on 16 vCPUs (AMD EPYC, Intel Xeon).", "optB88-vdW single point, with a search for lower electronic states, 4 runs (112 to 133 atoms): 293 to 597 s each on 16 vCPUs (AMD EPYC, Intel Xeon).", "RPBE single point, with a search for lower electronic states, 4 runs (112 to 133 atoms): 458 to 1,154 s each on 16 vCPUs (AMD EPYC, Intel Xeon).", "rev-vdW-DF2 single points on 3 structures in the DFT code, with a search for lower electronic states (133 atoms): 1,550 s on 16 vCPUs (Intel Xeon).", "optB88-vdW single points on 3 structures in the DFT code, with a search for lower electronic states (133 atoms): 3,450 s on 16 vCPUs (Intel Xeon).", "RPBE single points on 3 structures in the DFT code, with a search for lower electronic states (133 atoms): 2,437 s on 16 vCPUs (Intel Xeon).", "rev-vdW-DF2 single points on 4 structures in the DFT code, with a search for lower electronic states, 3 runs (133 atoms): 4,531 to 5,784 s each on 16 vCPUs (Intel Xeon).", "optB88-vdW single points on 4 structures in the DFT code, with a search for lower electronic states, 3 runs (133 atoms): 1,842 to 4,760 s each on 16 vCPUs (AMD EPYC, Intel Xeon).", "RPBE single points on 4 structures in the DFT code, with a search for lower electronic states, 3 runs (133 atoms): 1,280 to 2,136 s each on 16 vCPUs (AMD EPYC).", "r²SCAN+rVV10 force constants by finite differences in the DFT code, 19 runs (112 to 133 atoms): 299 to 11,972 s each on 16 vCPUs (AMD EPYC, Intel Xeon).", "r²SCAN+rVV10 force constants by finite differences in the DFT code, 4 runs (2 to 21 atoms): 25 to 2,668 s each on 8 vCPUs (AMD EPYC, Intel Xeon)."]}